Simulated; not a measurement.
{"formula": "Ba4Mn3ScO12", "space_group": "R-3m", "property": "surface energy and work function", "of": {"face": "(1 0 -1 1)", "terminations": ["Ba, with O at 0.17 Å beneath it as cut", "Sc, with Ba at 0.64 Å beneath it as cut"]}, "method": {"name": "r²SCAN on a slab", "program": "dft", "known_error": "In our r²SCAN tests on four faces of Fe and Ni, work functions were 0.25 to 1.0 eV too low, and Fe's mean surface energy matched measurement; other magnets' are untested."}, "notes": ["The slab was started in the crystal's magnetic order, and no other was tried at the face.", "The surface stress is rough: in our test on one face of a metal, it went from 0.8 to 1.9 N/m with the mesh and the thickness.", "The moments are sizes, for each element's outermost atoms, however deep those lie. Each is within a sphere whose radius is about 0.4 of its atom's shortest bond, so a change in that bond at the face changes the value by that alone.", "The cut breaks 26.0 Ba–O (2.81 to 2.98 Å) and 5.6 Sc–O (2.09 to 2.10 Å) bonds per nm², for the two new faces together.", "The slab's two sides differ, so its energy and stress are their means, and any pair of numbers is in the order of the terminations.", "The slab's atoms weren't shaken in DFT, so any distortion that orders the orbitals at the face may have been missed. In our tests with a U on six faces whose ions have a choice of orbitals, shaking lowered two surface energies, by 12 and 23%.", "The slab is bare and stoichiometric. A learned potential (PET-OMat) chose its cut and starting positions, from which r²SCAN relaxed it, with its middle held. A reconstruction may have been missed, and no other thickness was tried.", "The remaining notes are on the crystal's structure and ground state.", "Without a U, r²SCAN can turn an insulating oxide or halide with moments into a metal.", "r²SCAN can give a metal moments that are too large, or that the real one lacks, and can choose the wrong order."], "caution": "Some of these results are doubtful; see the notes after them.", "values": {"mean_surface_energy_J_per_m2": 1.09, "work_function_eV": [4.15, 2.18], "mean_tensile_surface_stress_averaged_over_directions_N_per_m": 0.1, "outer_atoms_move_out_from_slab_middle_A": [{"Ba": -0.22}, {"Sc": -0.3}], "moment_within_spheres_of_topmost_atoms_μB": [{"Mn": 1.26}, {"Mn": 2.45}], "their_moment_within_spheres_in_the_crystal_μB": [{"Mn": 2.17}, {"Mn": 2.17}]}, "structure": {"cell": {"a": 5.725, "c": 27.858}, "sites": [["Ba", "6c", 0, 0, 0.2144], ["Ba", "6c", 0, 0, 0.3708], ["Mn", "3a", 0, 0, 0], ["Mn", "6c", 0, 0, 0.0905], ["Sc", "3b", 0, 0, 0.5], ["O", "18h", 0.1466, 0.8534, 0.9567], ["O", "18h", 0.1585, 0.8415, 0.1244]], "relaxed_in": "r²SCAN", "starting_structure": "a guess, made by putting other elements into another crystal's structure, and relaxing or resizing it with learned potentials", "slab": {"atoms": 120, "thickness_A": 14.7, "surface_cell": {"a": 9.82, "b": 11.44, "gamma": 106.3}}}, "ground_state": {"method": "r²SCAN", "program": "dft", "energy_above_hull_meV_per_atom": 6, "magnetic_order": "antiferromagnetic"}, "notes_on_the_results": {"notes": ["The slab has a gap of 0.10 eV, at whose middle the Fermi level is taken.", "In r²SCAN+U (U = 1.7 eV on Mn) the crystal is a metal. Here it's relaxed and cut without the U, which our slabs keep only for closed shells, or for magnets with a clear gap. The slab's d or f electrons may still have settled in other orbitals than the crystal's, which isn't checked directly.", "Another cut of this face gives 1.09 J/m².", "The remaining notes are on the crystal's structure and ground state.", "In its magnetic order, a distortion strains the crystal by up to 0.7% and shifts atoms by up to 0.02 Å, which is averaged out in the structure that is given.", "The ground state's Fermi level lies about 0.1 eV below a gap of about 2.1 eV, with 2 holes between them for every 40 atoms. A functional without exact exchange, or a high symmetry, can spread out a carrier that the real crystal traps."]}, "run_times": {"this_property": ["The learned potential PET-OMat, first guess at the structure, which DFT may not use (40 atoms): 12 s on 4 vCPUs (Intel Xeon).", "The learned potential PET-OMat, screening and relaxations of candidate slabs, 6 runs: from 10 s (at most 96 atoms) to 7.7 min (at most 166 atoms, 7 faces) on 16 vCPUs, summing to 16 min.", "r²SCAN relaxation in a fixed cell, 6 runs (spin-polarised, cell with vacuum): from 10 min (80 atoms, 28 k-points, 6 steps) to 39 min (120 atoms, 16 k-points, 10 steps) on 16 vCPUs (Intel Xeon), summing to 1.8 h.", "r²SCAN single point, 9 runs (spin-polarised): from 2.3 min (40 atoms, 420 k-points) to 21 min (120 atoms, 30 k-points, cell with vacuum) on 16 vCPUs (Intel Xeon), summing to 1.7 h.", "r²SCAN single point with band energies, 2 runs (120 atoms, 30 k-points, bands at 14 k-points, spin-polarised, cell with vacuum): 21 to 25 min each on 16 vCPUs (Intel Xeon).", "Together these used 73 vCPU-hours.", "These runs were for 6 cuts of its faces together."]}}